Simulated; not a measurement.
{"material": "TiN", "structure_type": "rock salt", "space_group": "Fm-3m (225)", "method": "Plane-wave PAW DFT, on a perfect, fully ordered crystal. r²SCAN, PBEsol and RPBE each relaxed it at 0 K within its space group, and searched its primitive cell for a lower electronic or magnetic state. Each keeps its own lattice. The main method is r²SCAN, whose lattice and moments any further method takes, with no such search. Spin–orbit coupling is left out unless it's named. The linearised Boltzmann equation was solved with harmonic phonons and their couplings from density-functional perturbation theory. It leaves out thermal expansion, anharmonicity, defects, and scattering by other electrons or by spins. A mean resistivity is that of the mean conductivity. A mean free path is the Fermi surface's ρλ over the resistivity, unless it's weighted by the current.", "lab_check": "This method missed its lab check. At room temperature the main method differed from the measured phonon-limited resistivities of 10 compounds by a factor of 1.6 on average (7 too low). Studies of one compound can differ by 70%. It differed from 16 less certain values, most of which include defects' resistance, by a factor of 1.9 on average (15 too low).", "conventional_cell_by_method": {"r²SCAN": {"a_A": 4.2322}, "PBEsol": {"a_A": 4.2041}, "RPBE": {"a_A": 4.274}}, "primitive_cell_in_r²SCAN": {"vectors_A": [[0.0, 2.1161, 2.1161], [2.1161, 0.0, 2.1161], [2.1161, 2.1161, 0.0]], "fractional_sites": [["Ti", 0.0, 0.0, 0.0], ["N", 0.5, 0.5, 0.5]]}, "doubts": ["Some of these results are doubtful; see the notes after them."], "by_method": {"r²SCAN": {"resistivity_uohm_cm": {"295 K": 16.4, "373 K": 22.2, "673 K": 42.7}, "at_295_K": {"mean_free_path_nm": 3.66, "current_weighted_mean_free_path_nm": 3.82}, "on_the_0_K_Fermi_surface": {"electron_phonon_coupling": 0.757, "transport_coupling": 1.05, "log_mean_phonon_meV": 33.2, "squared_plasma_energy_eV2": 61.8}}, "PBEsol": {"resistivity_uohm_cm": {"295 K": 13.7, "373 K": 18.7, "673 K": 36.7}, "at_295_K": {"mean_free_path_nm": 4.33, "current_weighted_mean_free_path_nm": 4.5}, "on_the_0_K_Fermi_surface": {"electron_phonon_coupling": 0.666, "transport_coupling": 0.916, "log_mean_phonon_meV": 35.9, "squared_plasma_energy_eV2": 62.8}}, "RPBE": {"resistivity_uohm_cm": {"295 K": 18.0, "373 K": 24.1, "673 K": 46.1}, "at_295_K": {"mean_free_path_nm": 3.4, "current_weighted_mean_free_path_nm": 3.53}, "on_the_0_K_Fermi_surface": {"electron_phonon_coupling": 0.755, "transport_coupling": 1.04, "log_mean_phonon_meV": 31.5, "squared_plasma_energy_eV2": 56.9}}}, "mean_resistivity_at_295_K": {"range_across_methods_as_percent_of_their_mean": 27.0, "over_copper's_in_the_same_functional": {"r²SCAN": 9.89, "PBEsol": 8.46, "RPBE": 9.65}}, "convergence_in_r²SCAN_at_295_K": {"meshes": {"electrons": [24, 24, 24], "phonons": [6, 6, 6], "scattering": [24, 24, 24]}, "compared_with": {"electrons": [36, 36, 36], "phonons": [9, 9, 9], "scattering": [34, 34, 34]}, "largest_change_of_the_resistivity_along_an_axis_percent": 0.1}, "notes_on_the_results": {"doubts": ["By 673 K its mean free path is as short as 1.3 nm, or a few atomic spacings, where the Boltzmann equation is unreliable."]}, "run_times": ["r²SCAN relaxation of the crystal, with a search for lower electronic states, in the DFT code (2 atoms): 21 s on 16 vCPUs (AMD EPYC).", "PBEsol relaxation of the crystal, with a search for lower electronic states, in the DFT code (2 atoms): 11 s on 32 vCPUs (AMD EPYC).", "RPBE relaxation of the crystal, with a search for lower electronic states, in the DFT code (2 atoms): 11 s on 32 vCPUs (AMD EPYC).", "r²SCAN phonons and phonon-limited resistivity, in the DFT code, 3 runs (2 atoms): 192 to 1,317 s each on 32 vCPUs (AMD EPYC).", "PBEsol phonons and phonon-limited resistivity, in the DFT code, 2 runs (2 atoms): 126 to 127 s each on 32 vCPUs (AMD EPYC).", "RPBE phonons and phonon-limited resistivity, in the DFT code, 2 runs (2 atoms): 122 to 133 s each on 32 vCPUs (AMD EPYC)."]}